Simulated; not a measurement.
{"formula": "MgZn3Se4", "space_group": "P-43m", "property": "infrared spectrum", "method": {"name": "r²SCAN, from the harmonic vibrations at Γ and the Born charges", "program": "dft", "known_error": "In our tests of r²SCAN on 200 measured infrared and Raman lines of 41 crystals, half of the frequencies were within 1.6% and nine in ten within 7%, soft ones worst, but no intensity was compared with a measurement."}, "notes": ["By symmetry, the optical modes are A1 + E, seen in Raman spectra alone; 4T2, seen in both Raman and infrared spectra; and 2T1, seen in neither.", "The lines are at their harmonic, transverse frequencies. Stability away from Γ wasn't calculated. Intensities are areas, averaged over directions and for a mole of the formula as it's written. A relative one has the largest as 100, and is null where symmetry forbids the line. Only the main shares of the kinetic energy are given. A line with no motion named may still stretch bonds.", "The remaining notes are on the crystal's structure and ground state.", "The gap in r²SCAN is typically 20 to 30% too narrow, by our tests."], "caution": "Some of these results are doubtful; see the notes after them.", "values": {"infrared_active_lines": 4, "strongest_line_cm-1": 198, "its_intensity_km_per_mol": 582, "total_intensity_km_per_mol": 1623, "highest_polar_longitudinal_frequency_cm-1": 319, "lines": [{"frequency_cm-1": 71, "symmetry": "T1", "relative_intensity": null, "raman_active": false, "kinetic_energy": "Zn 63%, Se 37%"}, {"frequency_cm-1": 78, "symmetry": "T2", "relative_intensity": 0, "raman_active": true, "kinetic_energy": "Se 55%, Zn 32%"}, {"frequency_cm-1": 188, "symmetry": "E", "relative_intensity": null, "raman_active": true, "kinetic_energy": "Se 100%"}, {"frequency_cm-1": 189, "symmetry": "A1", "relative_intensity": null, "raman_active": true, "kinetic_energy": "Se 100%"}, {"frequency_cm-1": 198, "symmetry": "T2", "relative_intensity": 100, "raman_active": true, "kinetic_energy": "Zn 77%, Se 23%", "motion": "stretches Zn–Se"}, {"frequency_cm-1": 199, "symmetry": "T1", "relative_intensity": null, "raman_active": false, "kinetic_energy": "Se 63%, Zn 37%", "motion": "stretches Zn–Se"}, {"frequency_cm-1": 200, "symmetry": "T2", "relative_intensity": 83, "raman_active": true, "kinetic_energy": "Zn 53%, Se 47%", "motion": "stretches Zn–Se"}, {"frequency_cm-1": 301, "symmetry": "T2", "relative_intensity": 95, "raman_active": true, "kinetic_energy": "Mg 82%, Se 17%", "motion": "stretches Mg–Se"}]}, "structure": {"cell": {"a": 5.738}, "sites": [["Mg", "1a", 0, 0, 0], ["Zn", "3c", 0, 0.5, 0.5], ["Se", "4e", 0.2562, 0.2562, 0.2562]], "relaxed_in": "r²SCAN", "starting_structure": "an ordered model of a disordered alloy, made by putting other elements into a structure from the Materials Project or the Crystallography Open Database and relaxing it with the learned potential PET-OMat"}, "ground_state": {"method": "r²SCAN", "program": "dft", "energy_above_hull_meV_per_atom": 14, "magnetic_order": "none"}, "notes_on_the_results": {"notes": ["The second strongest line, at 301 cm⁻¹, is 95% as strong as the strongest, so a small error could make them change places.", "The Born charges, as means over directions and each element's atoms, are 1.91 for Mg, 2.06 for Zn and −2.02 for Se. A flat surface's strongest phonon polariton, at which the permittivity is −1, lies at 316 cm⁻¹."]}, "run_times": {"this_property": ["r²SCAN DFPT Γ-point phonons, permittivity and Born charges with their ground state (8 atoms, 5×5×5 k-mesh, 5×5×5 k-mesh for the density and further k-points of its own for the field's response): 76 s on 4 vCPUs (Intel Xeon 6975P-C)."]}}